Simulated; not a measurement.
{"conductor": "Cu (fcc)", "space_group": "Fm-3m (225)", "shape": "a free-standing (111) film", "atoms_in_the_bare_cut's_repeat": "Cu6", "cover_on_the_upper_face": "F", "nominal_thickness_nm_at_r²SCAN's_lattice": 1.24, "series": ["The (111) films of Cu (fcc), with F on the upper face", "Covers on the 1.24 nm (111) film of Cu (fcc)"], "about": "The ballistic conductance counts the channels that are open along the current, with the atoms at rest. It's the most that this perfect periodic structure could pass, with ideal contacts, and isn't a resistivity: a real line conducts far less once it's longer than a mean free path, and roughness can scatter its surface's states most.", "method": "Plane-wave PAW DFT in VASP, in r²SCAN, PBEsol and RPBE, at 450 eV, with the datasets F and Cu, about 13 Å of vacuum and no dipole correction. The structure is r²SCAN's, and in PBEsol and RPBE it's scaled evenly to that method's own bulk volume, without being relaxed again. The self-consistent run, which gives the work function, has a Gaussian smearing of 0.06 eV, and k-points that span 96 Å or more. In its fixed potential we took the bands and their slopes at 1574 k-points in r²SCAN, on a mesh that is 3 times as fine near the Fermi level. Our own script then continued each level linearly across its cell of that mesh, found the chemical potential at 300 K, and averaged the number of open channels over the electrons' energies. The bulk's values are calculated likewise, along the same direction. The nominal thickness is that of a layer that holds the conductor's atoms at the bulk's mean volume for an atom. The adsorption energy is over the bare film and half of a molecule of F2, at 0 K and with no zero-point energy, so a negative one binds. 1 fΩ m² is 10⁻¹⁵ Ω m², and one quantum is 77.5 µS.", "structure_found_by": "It's a flat cut through the crystal. It keeps r²SCAN's bulk lattice along its plane, in the shortest repeat. PBEsol relaxed all its atoms, both as cut and from a shaken start with no symmetry. The shaken one ended no lower, to within 4 meV, so r²SCAN then relaxed the other. Longer repeats and other packings weren't searched, so it needn't be the lowest form, and a real film might reconstruct or break up. One F atom in each 2 of those repeats was then set on the upper face at 6 places in turn, and the whole film was shaken and relaxed in PBEsol. Those ended up to 0.04 eV apart, and r²SCAN relaxed the lowest, in any symmetry that it nearly had and that cost it no energy. It did the same for the next that was over 0.02 eV higher, and this is the lower of the two. Other coverages, other orders and starts beneath the face weren't tried. The cover has one atom in every 2 repeats of the bare film, or 9.0 per nm². It's perfectly ordered, so it changes the bands but scatters nothing. Its atoms lie 2.5 Å apart, in rows that are 4.4 Å apart and run at 60° to [10-1] and 30° to [1-21]. r²SCAN's relaxation has 0.1 eV of smearing, and k-points that span 40 Å or more. With those it also tried a start with parallel moments and one with mixed signs. No moment of 0.1 μB stayed that lowers the cell by 3 meV, so the final runs start with no spin.", "tests": "Our sums gave free electrons' exact conductance within 1% in one, two and three dimensions, but they can miscount at a node or a small gap, usually upwards, unless the mesh there is very fine. Several metals' bulk conductances are within about 1% of those that a second code, our DFT code, gave by another method, and CoSi's and CuAl2's within 3%. A finer mesh moved most tested bulks' by at most about 1%. In seven films, of Cu, Ru, Mo, NiAl, MoP, CoSi and NbAs, a cutoff of 600 eV, 5 Å more vacuum, denser k-points or a finer mesh for the bands moved r²SCAN's conductance by at most 1.1%, its excess energy by 0.4% and its work function by 0.03 eV (0.7%). ", "lab_check": "The conductance hasn't been checked against measurements. The work functions missed our check, on 24 clean faces of ten elements, in films of 1.5 nm or more, against Derry, Kern and Worth's recommended values (as arXiv:1902.07811 quotes them). On average r²SCAN's were 0.28 eV (5.9%) off, PBEsol's 0.20 eV (4.2%) and RPBE's 0.41 eV (8.7%), mostly too low, where our mark was 5%. Their changes between faces were 38 to 43% off, against a mark of 35%, though about 89% had the right sign.", "results": {"r²SCAN": {"ballistic_conductance_along": {"[10-1]": {"in_quanta_of_2e2_over_h_per_nm_of_width": 13.9, "per_area_of_the_cross_section_per_fOhm_m2": 0.869, "the_bulk's_per_fOhm_m2": 1.17, "over_the_bulk's": 0.739, "over_the_bare_film's": 0.713, "quanta_with_the_chemical_potential_shifted_by_eV": {"-0.2": 12.5, "-0.1": 12.9, "+0.1": 14.3, "+0.2": 14.5}, "conductivity_over_the_bulk's_if_all_states_had_one_lifetime": 0.558}, "[1-21]": {"in_quanta_of_2e2_over_h_per_nm_of_width": 15.7, "per_area_of_the_cross_section_per_fOhm_m2": 0.983, "the_bulk's_per_fOhm_m2": 1.13, "over_the_bulk's": 0.871, "over_the_bare_film's": 0.866, "quanta_with_the_chemical_potential_shifted_by_eV": {"-0.2": 14.9, "-0.1": 15.0, "+0.1": 15.8, "+0.2": 15.9}, "conductivity_over_the_bulk's_if_all_states_had_one_lifetime": 0.72}}, "density_of_states_at_the_chemical_potential_per_eV_and_atom_of_the_conductor": 0.299, "the_bulk's_density_of_states": 0.282, "mean_of_the_two_faces'_work_functions_eV": 5.7, "adsorption_energy_eV_per_atom": -2.96}, "PBEsol": {"lengths_scaled_by": 0.9966, "ballistic_conductance_along": {"[10-1]": {"in_quanta_of_2e2_over_h_per_nm_of_width": 14.0, "per_area_of_the_cross_section_per_fOhm_m2": 0.876, "the_bulk's_per_fOhm_m2": 1.18, "over_the_bulk's": 0.74, "over_the_bare_film's": 0.713, "quanta_with_the_chemical_potential_shifted_by_eV": {"-0.2": 12.5, "-0.1": 12.9, "+0.1": 14.4, "+0.2": 14.5}, "conductivity_over_the_bulk's_if_all_states_had_one_lifetime": 0.554}, "[1-21]": {"in_quanta_of_2e2_over_h_per_nm_of_width": 15.8, "per_area_of_the_cross_section_per_fOhm_m2": 0.991, "the_bulk's_per_fOhm_m2": 1.14, "over_the_bulk's": 0.872, "over_the_bare_film's": 0.866, "quanta_with_the_chemical_potential_shifted_by_eV": {"-0.2": 15.0, "-0.1": 15.1, "+0.1": 15.9, "+0.2": 16.0}, "conductivity_over_the_bulk's_if_all_states_had_one_lifetime": 0.715}}, "density_of_states_at_the_chemical_potential_per_eV_and_atom_of_the_conductor": 0.316, "the_bulk's_density_of_states": 0.295, "mean_of_the_two_faces'_work_functions_eV": 5.69, "adsorption_energy_eV_per_atom": -2.69}, "RPBE": {"lengths_scaled_by": 1.0272, "ballistic_conductance_along": {"[10-1]": {"in_quanta_of_2e2_over_h_per_nm_of_width": 13.5, "per_area_of_the_cross_section_per_fOhm_m2": 0.824, "the_bulk's_per_fOhm_m2": 1.12, "over_the_bulk's": 0.737, "over_the_bare_film's": 0.716, "quanta_with_the_chemical_potential_shifted_by_eV": {"-0.2": 12.6, "-0.1": 12.7, "+0.1": 14.1, "+0.2": 14.1}, "conductivity_over_the_bulk's_if_all_states_had_one_lifetime": 0.56}, "[1-21]": {"in_quanta_of_2e2_over_h_per_nm_of_width": 15.3, "per_area_of_the_cross_section_per_fOhm_m2": 0.929, "the_bulk's_per_fOhm_m2": 1.07, "over_the_bulk's": 0.866, "over_the_bare_film's": 0.867, "quanta_with_the_chemical_potential_shifted_by_eV": {"-0.2": 14.7, "-0.1": 14.7, "+0.1": 15.6, "+0.2": 15.4}, "conductivity_over_the_bulk's_if_all_states_had_one_lifetime": 0.721}}, "density_of_states_at_the_chemical_potential_per_eV_and_atom_of_the_conductor": 0.327, "the_bulk's_density_of_states": 0.309, "mean_of_the_two_faces'_work_functions_eV": 5.52, "adsorption_energy_eV_per_atom": -2.44}}, "agreement_on_the_conductance_per_area": {"[10-1]": {"range_across_methods_as_percent_of_their_mean": 6, "it_is": "below the bulk's in every method"}, "[1-21]": {"range_across_methods_as_percent_of_their_mean": 6, "it_is": "below the bulk's in every method"}}, "inside_the_film": {"about": "In r²SCAN. The shares of the conductance along [10-1] weigh each state by its projections on the atoms' spheres, which favour d orbitals.", "layers": 6, "spacings_of_the_top_layers_in_the_bulk_and_here_A": [[2.064, 2.043], [2.064, 2.075], [2.064, 2.074]], "the_cover": {"atoms_per_nm2": 9.0, "height_over_the_conductor's_highest_atom_A": 1.33, "bonds_within_1.25_times_its_shortest_A": {"Cu": [1.95, 2.06, 2.06]}, "percent_of_the_conductance": 2.1}, "percent_of_the_conductance_by_layer_from_the_top": [["Cu2", 14.5], ["Cu2", 16.0], ["Cu2", 16.7], ["Cu2", 17.2], ["Cu2", 16.6], ["Cu2", 16.9]]}, "structure_in_r²SCAN": {"repeat_A": [[3.7926, 2.1896, 0.0], [-1.2642, 2.1896, 0.0]], "currents'_directions": {"[10-1]": [1.0, 0.0, 0.0], "[1-21]": [0.0, -1.0, 0.0]}, "atoms_A": [["Cu", 2.505, 1.358, 7.515], ["Cu", 1.245, 0.63, 9.57], ["Cu", -0.017, -0.098, 11.634], ["Cu", 2.508, 1.36, 13.711], ["Cu", 1.239, 0.627, 15.756], ["Cu", -0.068, -0.128, 17.877], ["Cu", 3.771, 3.549, 7.519], ["Cu", 2.507, 2.819, 9.571], ["Cu", 1.244, 2.09, 11.641], ["Cu", 3.764, 3.545, 13.711], ["Cu", 2.509, 2.82, 15.816], ["Cu", 1.271, 2.105, 17.781], ["F", 0.113, 1.437, 19.207]]}, "run_times": ["r²SCAN relaxation of a bulk crystal, in VASP (1 atoms): 18 s on 16 vCPUs (AMD EPYC).", "r²SCAN bands of a bulk crystal, in VASP (1 atoms): 175 s on 16 vCPUs (AMD EPYC).", "PBEsol relaxation of a bulk crystal, in VASP, 2 runs (1 atoms): 5 to 10 s each on 16 vCPUs (AMD EPYC).", "PBEsol bands of a bulk crystal, in VASP (1 atoms): 83 s on 16 vCPUs (AMD EPYC).", "RPBE relaxation of a bulk crystal, in VASP, 2 runs (1 atoms): 6 to 14 s each on 16 vCPUs (AMD EPYC).", "RPBE bands of a bulk crystal, in VASP (1 atoms): 78 s on 16 vCPUs (AMD EPYC).", "PBEsol relaxation of a film, in VASP, 10 runs (6 to 13 atoms): 57 to 1,680 s each on 16 vCPUs (AMD EPYC, Intel Xeon).", "r²SCAN relaxation of a film, in VASP, 3 runs (6 to 13 atoms): 193 to 1,402 s each on 16 vCPUs (AMD EPYC).", "r²SCAN single point of a film, in VASP, 7 runs (6 to 13 atoms): 118 to 744 s each on 16 vCPUs (AMD EPYC, Intel Xeon).", "r²SCAN bands of a film, in VASP, 2 runs (6 to 13 atoms): 1,598 to 7,326 s each on 16 vCPUs (AMD EPYC, Intel Xeon).", "r²SCAN single point of a bulk crystal, in VASP (1 atoms): 161 s on 16 vCPUs (AMD EPYC).", "PBEsol bands of a film, in VASP, 2 runs (6 to 13 atoms): 781 to 4,294 s each on 16 vCPUs (AMD EPYC, Intel Xeon).", "PBEsol single point of a bulk crystal, in VASP (1 atoms): 61 s on 16 vCPUs (AMD EPYC).", "RPBE bands of a film, in VASP, 2 runs (6 to 13 atoms): 908 to 8,917 s each on 16 vCPUs (Intel Xeon).", "RPBE single point of a bulk crystal, in VASP (1 atoms): 91 s on 16 vCPUs (AMD EPYC).", "PBEsol relaxation of a film, in VASP, which ended unfinished (13 atoms): 1,995 s on 16 vCPUs (AMD EPYC).", "r²SCAN relaxation of a molecule, in VASP, 2 runs (2 atoms): 22 to 31 s each on 16 vCPUs (AMD EPYC).", "r²SCAN single point of a molecule, in VASP (2 atoms): 42 s on 16 vCPUs (AMD EPYC).", "PBEsol single point of a film, in VASP (6 atoms): 226 s on 16 vCPUs (AMD EPYC).", "PBEsol relaxation of a molecule, in VASP, 2 runs (2 atoms): 6 to 47 s each on 16 vCPUs (AMD EPYC).", "PBEsol single point of a molecule, in VASP (2 atoms): 12 s on 16 vCPUs (AMD EPYC).", "RPBE single point of a film, in VASP (6 atoms): 296 s on 16 vCPUs (AMD EPYC).", "RPBE relaxation of a molecule, in VASP, 2 runs (2 atoms): 8 to 17 s each on 16 vCPUs (AMD EPYC).", "RPBE single point of a molecule, in VASP (2 atoms): 12 s on 16 vCPUs (AMD EPYC)."]}